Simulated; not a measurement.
{"formula": "Y4Ni10Ga21", "space_group": "C2/m", "property": "orbital make-up of the electronic states", "method": {"name": "r²SCAN, with Löwdin's projections of the states", "program": "our DFT code", "known_error": "In our tests on 61 crystals, our DFT code and VASP agreed within 0.05 eV on a centre and 1 point on a share nine times in ten, but another choice of orbitals often changes a share by 10 to 60% of itself, and typically moves a centre by 0.1 eV, or by 0.3 for an early metal's d and 0.7 for a metal's p."}, "notes": ["Our DFT code projects the states on free atoms' orbitals, made orthogonal by Löwdin's method, and our own script averages over energy, so counts and shares are approximate.", "A shell's centre is the mean energy of the middle 80% of its filled states, over all its element's atoms, and its marks are the means around their 10% and 90% points. Its count includes its share of the bonds, so a formally empty shell has one too.", "Energies are from the Fermi level, and states are counted down to −12 eV, or −17 for Y 4d, Ga 4s and Ga 4p. A shell may have gaps between its marks, so its centre is a mean and needn't be a level. Weight in a distant band can pull a mark far out, and the centre too.", "Densities of states are of both spins, and are converged to about 5%, except beside narrow peaks and in dips. Those at the Fermi level are averaged over about 0.1 eV, so beside a steep edge they take in its tail.", "The rest of the states lies in shells that aren't named, such as most elements' outer s, or in no orbital, as between the atoms. Most metals' empty p shells aren't projected on, so their neighbours' counts and shares take in part of that weight.", "The d shell of Y is wide enough to take in part of the neighbours' states, so its weight in the filled states and at the Fermi level can be too high."], "values": {"filled_shells": {"Y 4d": {"electrons_per_atom": 2.4, "centre_eV": -2.94, "lower_mark_eV": -7.2, "upper_mark_eV": -0.6}, "Ni 3d": {"electrons_per_atom": 8.9, "centre_eV": -2.16, "lower_mark_eV": -3.5, "upper_mark_eV": -1.1}, "Ga 4s": {"electrons_per_atom": 1.1, "centre_eV": -6.75, "lower_mark_eV": -10.1, "upper_mark_eV": -2.6}, "Ga 4p": {"electrons_per_atom": 2.2, "centre_eV": -3.82, "lower_mark_eV": -8.6, "upper_mark_eV": -0.9}}, "states_at_the_fermi_level_per_eV_per_atom": 0.28, "mean_states_per_eV_per_atom_in_ranges_from_the_fermi_level": {"−1.5 to 0 eV": 0.56, "−0.3 to 0 eV": 0.3, "0 to 0.3 eV": 0.28, "0 to 1.5 eV": 0.27}, "shares_at_the_fermi_level_percent": {"Ga 4p": 39, "Ni 3d": 33, "Y 4d": 16, "Ga 4s": 8, "the rest": 5}, "states_at_the_fermi_level_per_eV_per_atom_of_its_element": {"Y 4d": 0.38, "Ni 3d": 0.32, "Ga 4s": 0.038, "Ga 4p": 0.18}}, "structure": {"cell": {"a": 20.776, "b": 4.054, "c": 15.304, "beta": 124.88}, "sites": [["Y", "4i", 0.271, 0, 0.6774], ["Y", "4i", 0.3806, 0, 0.1673], ["Ni", "4i", 0.0012, 0, 0.6845], ["Ni", "4i", 0.1529, 0, 0.3896], ["Ni", "4i", 0.2511, 0, 0.8855], ["Ni", "4i", 0.3687, 0, 0.3966], ["Ni", "4i", 0.4761, 0, 0.8941], ["Ga", "2a", 0, 0, 0], ["Ga", "4i", 0.0397, 0, 0.8686], ["Ga", "4i", 0.1017, 0, 0.4984], ["Ga", "4i", 0.1128, 0, 0.2041], ["Ga", "4i", 0.1258, 0, 0.6937], ["Ga", "4i", 0.2033, 0, 0.0035], ["Ga", "4i", 0.2531, 0, 0.2061], ["Ga", "4i", 0.2995, 0, 0.4973], ["Ga", "4i", 0.3832, 0, 0.9471], ["Ga", "4i", 0.4347, 0, 0.7042], ["Ga", "4i", 0.4949, 0, 0.4102]], "relaxed_in": "r²SCAN", "starting_structure": "a calculated one from the Materials Project"}, "ground_state": {"method": "r²SCAN", "program": "our DFT code", "energy_above_hull_meV_per_atom": 18, "magnetic_order": "none"}, "notes_on_the_results": {"notes": ["Within 1.5 eV of the Fermi level the density of states, per eV and atom and averaged over about 0.1 eV, is highest (1.05) at the lower end of that range. Within 1.5 eV of the Fermi level it is lowest (0.21) at +0.50 eV."]}, "run_times": {"this_property": ["Our DFT code, r²SCAN single point with density of states (35 atoms, 9×9×9 k-mesh, 17×17×17 k-mesh for the density of states): 47 min on 16 vCPUs (AMD EPYC)."]}}